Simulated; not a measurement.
{"formula": "SrSn2O3", "space_group": "Pcca", "property": "effective masses", "method": {"name": "r²SCAN+rVV10 without spin–orbit coupling or phonons, as the bare bands' conductivity masses, averaged over each edge's carriers at 300 K", "program": "The DFT code and BoltzTraP2 26.3.1", "known_error": "In our tests against HSE06 with spin–orbit coupling, r²SCAN's mean masses were 8% off for the electrons of 12 semiconductors and 13% off for the holes of nine, which were mostly too light."}, "notes": ["The layers lie in the ac plane.", "A carrier's mass is the harmonic mean over directions.", "The distance to the next band is the least at one k-point, among the states within 0.1 eV of the edge.", "Coordinates of k are in the reciprocal axes of the conventional cell.", "The remaining notes are on the crystal's structure and ground state.", "The gap in r²SCAN+rVV10 is typically 20 to 30% too narrow, by our tests."], "values": {"electron_mass_mₑ": 0.98, "electron_masses_by_direction_mₑ": {"along a": 0.69, "along c": 0.8, "along b": 2.8}, "electron_mass_within_layers_mₑ": 0.74, "electron_density_of_states_mass_mₑ": 1.7, "effective_density_of_conduction_states_at_300_K_per_cm3": 5.7e+19, "conduction_bottom_at": "near k = (0.4, 0, 0)", "distance_to_the_next_conduction_band_eV": 0.0, "hole_mass_mₑ": 2.9, "hole_masses_by_direction_mₑ": {"along b": 2.0, "along a": 2.5, "along c": 7.2}, "hole_mass_within_layers_mₑ": 3.7, "hole_density_of_states_mass_mₑ": 2.9, "effective_density_of_valence_states_at_300_K_per_cm3": 1.3e+20, "valence_top_at": "Γ", "distance_to_the_next_valence_band_eV": 0.0}, "structure": {"cell": {"a": 5.686, "b": 9.64, "c": 9.831}, "sites": [["Sr", "4d", 0.25, 0, 0.1241], ["Sn", "8f", 0.1326, 0.2878, 0.4097], ["O", "4c", 0, 0.164, 0.25], ["O", "8f", 0.0722, 0.1637, 0.9511]], "relaxed_in": "r²SCAN+rVV10", "starting_structure": "a calculated one from the Open Quantum Materials Database"}, "ground_state": {"method": "r²SCAN+rVV10", "program": "dft", "energy_above_hull_meV_per_atom": 139, "magnetic_order": "none"}, "run_times": {"this_property": ["r²SCAN+rVV10 single point with band energies, 6 runs (24 atoms, 16 k-points): from 10 s (bands at 24 k-points) to 69 s (bands at 320 k-points) on 16 vCPUs, summing to 3.4 min.", "r²SCAN+rVV10 single point with band energies (24 atoms, 16 k-points, bands at 1 k-point): 15 s on 4 vCPUs (AMD EPYC).", "BoltzTraP2, band interpolation and Boltzmann transport (24 atoms, 6 bands, 592 irreducible k-points): 11 s on 4 vCPUs (AMD EPYC).", "Together these used 56 vCPU-minutes."]}}